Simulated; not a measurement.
{"formula": "SrBiMn2O6", "space_group": "I4mm", "property": "plasma frequency and Fermi velocity", "method": {"name": "r²SCAN+U (U = 1.7 eV on Mn)", "program": "The DFT code and BoltzTraP2 26.3.1", "known_error": "In our tests on 28 metals, its plasma frequencies missed the measured ones by 13% in the median and were mostly too high, most of all in the magnets Fe and FeSn, at 1.7 and 2.6 times the measured."}, "notes": ["BoltzTraP2 interpolated the bands from 163 irreducible k-points. The sums over the Fermi surface are at 300 K, without spin–orbit coupling. The plasma frequency is Drude's, unscreened. All electrons are taken to have one mean free path λ, which isn't calculated. Correlations that make electrons heavier are left out.", "These figures depend on the U, and this method can leave a real Mott insulator metallic.", "These are the figures of the magnetic order that is given, and can change much with that order.", "The remaining notes are on the crystal's structure and ground state.", "r²SCAN+U can choose the wrong magnetic order, or give one to a crystal that really has none."], "caution": "The crystal's structure or ground state is in some doubt; see the notes after the results.", "structure": {"cell": {"a": 5.478, "c": 7.802}, "sites": [["Sr", "2a", 0, 0, 0], ["Bi", "2a", 0, 0, 0.4554], ["Mn", "4b", 0, 0.5, 0.2566], ["O", "4b", 0, 0.5, 0.0129], ["O", "8c", 0.238, 0.238, 0.2738]], "relaxed_in": "r²SCAN+U (U = 1.7 eV on Mn)", "starting_structure": "a calculated one from the Materials Project"}, "values": {"plasma_frequency_eV": 3.36, "rms_fermi_velocity_1e5_m_per_s": 7.23, "resistivity_times_mean_free_path_1e-16_ohm_m2": 31.7, "lowest_plasma_frequency_eV": 3.27, "highest_plasma_frequency_eV": 3.53, "resistivity_times_mean_free_path_along_best_axis_1e-16_ohm_m2": 30.6, "resistivity_times_mean_free_path_along_worst_axis_1e-16_ohm_m2": 32.2, "spin_polarisation_of_current_percent": 100}, "ground_state": {"method": "r²SCAN+U", "program": "dft", "energy_above_hull_meV_per_atom": 18, "magnetic_order": "ferromagnetic"}, "notes_on_the_results": {"notes": ["The plasma frequency is 3.27 eV in the ab plane and 3.53 along c, with a root mean square of 3.36.", "The resistivity times λ is 32.2 × 10⁻¹⁶ Ω m² in the ab plane and 30.6 along c, with a harmonic mean of 31.7.", "The mean plasma frequency is 3.36 eV for the majority spin and 0.00 eV for the minority spin, which add in squares. In these sums the two spins have 0.10 and 0.00 states per eV and atom. With one relaxation time, the current's spin polarisation is 100%, in favour of the majority spin.", "The remaining notes are on the crystal's structure and ground state.", "Another structure of this formula, one from the Materials Project in space group Cm, lies 7 meV per atom below the crystal.", "The crystal comes out as a metal with its U, which suits insulators: a U favours moments, and an order of charges or orbitals that would open a gap can be missed."]}, "run_times": {"this_property": ["r²SCAN+U single point with band energies, 3 runs (10 atoms, 9×9×9 k-mesh, spin-polarised): from 15 s (bands at 66 k-points) to 31 s (bands at 320 k-points) on 16 vCPUs (AMD EPYC), summing to 67 s.", "BoltzTraP2, band interpolation and Boltzmann transport, 2 runs (10 atoms, 2 bands): 5 s (66 irreducible k-points) and 5 s (163 irreducible k-points) on 4 vCPUs (AMD EPYC).", "Together these used 19 vCPU-minutes."]}}